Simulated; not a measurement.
{"formula": "Sr8Ga2P", "space_group": "C2/m", "property": "magnetic moments under pressure", "method": {"name": "r²SCAN, from cells of slightly less and more volume with the shape and atoms relaxed, at 0 K", "program": "dft", "known_error": "In our tests of r²SCAN on three strongly magnetic metals, the net moment's fall with pressure was within 12% of the measured one in two of them, but three times too small in YFe₂, and in 29 crystals whose d ln m/d ln V was 1 or more, another meta-GGA found no magnetic order in half, and typically differed by a factor of two in the rest."}, "caution": "Some of these results are doubtful; see the notes after them.", "values": {"log_moment_slope_with_log_volume": 0.52, "hydrostatic_bulk_modulus_GPa": 15.5}, "structure": {"cell": {"a": 20.599, "b": 4.342, "c": 10.679, "beta": 92.5}, "sites": [["Sr", "4i", 0.0975, 0, 0.5444], ["Sr", "4i", 0.1469, 0, 0.9692], ["Sr", "4i", 0.2759, 0, 0.6834], ["Sr", "4i", 0.4913, 0, 0.8086], ["Ga", "4i", 0.338, 0, 0.2634], ["P", "2a", 0, 0, 0]], "relaxed_in": "r²SCAN", "starting_structure": "a calculated one from the Alexandria database"}, "ground_state": {"method": "r²SCAN", "program": "dft", "energy_above_hull_meV_per_atom": 61, "magnetic_order": "ferromagnetic", "kind_of_order_is_decided_in_this_method": false}, "notes_on_the_results": {"notes": ["With 2% less and more volume (steps of 0.02 in ln V), and the shape and atoms relaxed, in the same magnetic order, the pressure changes by +0.32 and −0.30 GPa, which is a bulk modulus of 15.5 GPa. Each 1% of volume changes a by 0.42%, b by 0.23% and c by 0.35%, and the angles too.", "The integral of the spin density's size, which is 0.21 μB per atom, changes by −1.28% when squeezed and by +0.79% when stretched, so d ln m/d ln V is 0.52. The net moment changes by +0.038 and −0.043 μB per formula unit.", "Its elastic constants didn't settle whether the structure is mechanically stable, and these results are for it with its symmetry kept.", "The remaining notes are on the crystal's structure and ground state.", "The magnetic order is undecided, since no order with opposed spins was tried. DFT often gives a metal weak moments that the real one lacks, so this one's may not be real."]}, "run_times": {"this_property": ["r²SCAN relaxation in a fixed cell, 9 runs (11 atoms, 192 k-points, spin-polarised): from 43 s (1 step) to 4.3 min (3 steps) on 16 vCPUs, summing to 21 min."]}}